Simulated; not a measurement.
{"formula": "Zr2TiAu", "space_group": "P4_2/mmc", "property": "Mössbauer parameters", "of": {"nucleus": "197Au"}, "method": {"name": "r²SCAN", "program": "dft", "known_error": "Those of linear gold(I) were 11 to 38% too small, and those of square-planar gold(III) up to 1.9 mm/s off, most of all where the measured one is near zero. These runs use the DFT code's usual PAW data, as the ground state did."}, "notes": ["The hyperfine field rests on the calculated magnetic order, leaves out its orbital and dipolar parts, which can be as large, and isn't given as a value. It has hardly been tested at this nucleus, and may be several times off.", "Spin–orbit coupling is left out, which can move the gradients at and beside Au. In our tests it moved some heavy elements' by next to nothing, and Bi's in Bi₂Se₃ by over half.", "The gradients are those of the magnetic state, whose order, uneven filling of the orbitals or slight distortion can give a site a gradient or an asymmetry that the structure's symmetry forbids.", "The line was fitted to shifts from −1.47 to +2.45 mm/s, so one outside that range may be further off.", "The remaining notes are on the crystal's structure and ground state.", "r²SCAN can give a metal moments that are too large, or that the real one lacks, and can choose the wrong order."], "structure": {"cell": {"a": 5.37, "c": 5.426}, "sites": [["Zr", "4j", 0.254, 0, 0], ["Ti", "2f", 0.5, 0.5, 0.25], ["Au", "2c", 0, 0.5, 0]], "relaxed_in": "r²SCAN", "starting_structure": "a calculated one from the Open Quantum Materials Database"}, "values": {"sites": {"Au": {"isomer_shift_mm_per_s": null, "quadrupole_splitting_mm_per_s": -0.41, "Vzz_1e21_V_per_m2": -3.5, "asymmetry": 0.76, "Vzz_axis": "along c", "contact_hyperfine_field_T": null}}}, "ground_state": {"method": "r²SCAN", "program": "dft", "energy_above_hull_meV_per_atom": 44, "magnetic_order": "antiferromagnetic"}, "notes_on_the_results": {"notes": ["The parameters are for atoms at rest. Velocities are for the γ ray of 77.3 keV. The splitting has the sign of eQVzz, for the ground level's tabulated quadrupole moment Q of +547 mb (Stone, IAEA, INDC(NDS)-0833, 2021).", "At Au the isomer shift comes out as +5.12 mm/s.", "At Au the calculation gives a contact hyperfine field of zero.", "By Löwdin's projections in the DFT code, Au's d orbitals hold 9.46 electrons, and dxy + dx²−y² − (dxz + dyz)/2 − dz² is +0.01, with z along the axis of Vzz. These counts move charge from anions to cations, so they compare only between sites with like neighbours, and to about 0.03 electron. A positive imbalance makes Vzz more positive, but uneven p orbitals, which aren't counted, often outweigh it.", "The isomer shift is against a source in Pt, from the density at the nucleus by a straight line that is fitted to the measured shifts of 12 sites. It misses those by nearly a fifth of their range, so the shift isn't given as a value."]}, "run_times": {"this_property": ["r²SCAN single point with electric field gradients (16 atoms, 588 k-points, spin-polarised): 51 s on 16 vCPUs (Intel Xeon).", "r²SCAN single point with electric field gradients on a coarser k-mesh as a check (16 atoms, 300 k-points, spin-polarised): 2.9 min on 4 vCPUs (Intel Xeon).", "r²SCAN single point (16 atoms, 384 k-points, spin-polarised): 30 s on 16 vCPUs (AMD EPYC).", "Together these used 33 vCPU-minutes."]}}